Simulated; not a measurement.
{"formula": "SrLa3Zn4", "space_group": "P4/mmm", "property": "magnetic ordering temperature, exchange couplings and magnons", "method": {"name": "r²SCAN linear response, with a classical Monte Carlo", "program": "The DFT code and UppASD 6.0.2"}, "notes": ["The spins are turned slightly, with all the electrons free to relax, and the energy is mapped on E = −Σ J e·e over pairs of unit vectors, so a positive J favours parallel spins.", "The model leaves out anisotropy, which can hold a collinear order against a small gain.", "The Curie–Weiss temperature is much rougher than an ordering temperature, and can have the wrong sign where couplings compete.", "A coupling's neighbours are the number of such pairs that an atom of its first site has, on average.", "An element's sites are numbered as they come in the structure."], "caution": "Some of these results are doubtful; see the notes after them.", "structure": {"cell": {"a": 5.359, "c": 7.541}, "sites": [["Sr", "1a", 0, 0, 0], ["La", "1b", 0, 0, 0.5], ["La", "1c", 0.5, 0.5, 0], ["La", "1d", 0.5, 0.5, 0.5], ["Zn", "4i", 0, 0.5, 0.2581]], "relaxed_in": "r²SCAN", "starting_structure": "a calculated one from the Alexandria database"}, "values": {"curie_temperature_K": null, "mean_field_temperature_K": null, "curie_weiss_temperature_K": 32, "model_keeps_the_order": false, "magnon_bandwidth_meV": null, "mean_spins_with_what_they_induce_μB": {"La1": 0.11, "La3": 0.16}, "chief_couplings": [{"pair": "La1–La3", "distance_Å": 3.79, "neighbours": 4, "J_meV": 1.39}, {"pair": "La1–La3", "distance_Å": 8.47, "neighbours": 8, "J_meV": 0.14}, {"pair": "La1–La3", "distance_Å": 11.34, "neighbours": 16, "J_meV": -0.03}, {"pair": "La1–La1", "distance_Å": 5.36, "neighbours": 4, "J_meV": 0.71}, {"pair": "La1–La1", "distance_Å": 7.58, "neighbours": 4, "J_meV": 0.23}, {"pair": "La3–La3", "distance_Å": 5.36, "neighbours": 4, "J_meV": 0.31}, {"pair": "La3–La3", "distance_Å": 7.58, "neighbours": 4, "J_meV": 0.1}]}, "ground_state": {"method": "r²SCAN", "program": "dft", "energy_above_hull_meV_per_atom": 30, "magnetic_order": "ferromagnetic", "kind_of_order_is_decided_in_this_method": false}, "notes_on_the_results": {"notes": ["No d or f shell in it has a moment of over 0.25 μB, so the model takes the atoms with the largest moments for its spins. Such moments needn't act as rigid spins, so its temperatures may be far off.", "In this calculation it is a metal.", "All of one atom's couplings add up to: La1 +11.7, La3 +7.53 meV. The model fades them out between 12 and 24 Å, and each sum is of the faded ones, though the chief couplings are given whole.", "Cooled in UppASD, the model ends in another collinear order, 0.57 meV per spin below this order. That gain is 10.6% of the cooled state's energy. In that state the La1–La3 pairs at 8.44 Å that are parallel in this order have a mean cosine of −1.00, and the La1–La3 pairs at 11.34 Å that are parallel in this order have a mean cosine of −1.00.", "In a classical Monte Carlo (UppASD) the cooled state orders at 32 K, against 42 K in mean field. Since that state isn't the collinear order that was calculated, neither of its temperatures is given as a value. Couplings from small turns may not hold so far from the calculated order, so they suggest only that turning some spins would lower it. Moments this small change their size as they turn, which the model leaves out, so the temperatures may be wrong by a factor of two or more.", "The response is on a k-mesh of 567 points, with a smearing of 0.1 eV.", "A metal's distant couplings converge slowly. In our test on 142 metals of up to 16 atoms, by the force theorem, a k-mesh 1.5 times as fine, with the couplings faded out by 36 Å, changed the mean-field temperature by a median 1%. It changed those stiffnesses and magnon speeds that we would give as values by a median 3%, and one in ten by over 14%, and it reversed the order's stability against small turns in 9 of the metals.", "The remaining notes are on the crystal's structure and ground state.", "The magnetic order is undecided, since a rougher run with opposed spins, which are slight within the atomic spheres, ended near or below parallel spins and wasn't followed up. DFT often gives a metal weak moments that the real one lacks, so this one's may not be real."]}, "run_times": {"this_property": ["r²SCAN single point (8 atoms, 64 k-points, spin-polarised, light settings): 11 s on 4 vCPUs (AMD EPYC).", "r²SCAN single point with exchange couplings (8 atoms, 567 k-points, spin-polarised): 9.1 min on 8 vCPUs (Intel Xeon).", "UppASD, classical Heisenberg Monte Carlo temperature scan with the model's ground state (2 spins and 518 couplings per cell, supercells of some thousands of spins): 5.0 min on 2 vCPUs (AMD EPYC).", "Together these used 83 vCPU-minutes."]}}